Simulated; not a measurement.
{"compound": "Co(C13H15)2", "formula": "C26H30Co", "g_per_mol": 401.5, "ligands_with_charges_guessed_from_their_bond_lengths": {"C13H15": "CC(C)(C)[c-]1ccc2ccccc21, bound by 5 C"}, "crystal": "The start is a measured structure (at 95 K, Guo et al., 2007, Zeitschrift f\\\"ur Kristallographie - New Crystal Structures 222 363; COD 8102178). As it's used here, it's in P2_1/c and is made of molecules, with 2 C26H30Co in a primitive cell.", "method": "Plane-wave PAW DFT in VASP 6.6.1, at 520 eV, without spin–orbit coupling. rev-vdW-DF2 relaxed the crystal, with its cell and in its starting symmetry unless a mode at Γ proved clearly unstable, and the free molecule. r²SCAN-D4, r²SCAN+rVV10 and, in all but the dearest crystals, PBE0-D4 are single points on those structures. The compound is taken to stay this crystal and to evaporate whole: melting, other crystal forms, the loss of a ligand and decomposition weren't calculated, so a value doesn't show that it can be sublimed. Each molecule is in a cube that keeps it over 9 Å from its images, with a dipole correction. The crystal's k-mesh is 2×2×2 for its energies, in a primitive cell of 9.9×10.6×10.4 Å, and repeats over at least 10.5 Å for its relaxation. PBE0's exact exchange is cut off at 7 Å in both phases. No larger or smaller molecule was tried in the vapour. Its vibrations weren't calculated, so it has no vapour pressure, and the crystal's stability is untested.", "known_errors": ["In a check against measurements, rev-vdW-DF2 met our marks for enthalpies and temperatures, but missed our mark for changes between like compounds. They're mostly halides, carbonyls, cyclopentadienyls and β-diketonates, with no amide or alkoxide. Some vibrations, single points and gases' shapes were redone after its first scores.", "On 69 measured crystals the enthalpy's mean error was 13% in rev-vdW-DF2, 13% in r²SCAN-D4, 19% in r²SCAN+rVV10 and 11% in PBE0-D4, with biases of +8%, +3%, +17% and +3%. Part of that is the measurements', as two of one compound differ by 13% on average, in the 39 that have several. In rev-vdW-DF2 the change between 92 like pairs was off by 14 kJ/mol (81% of its mean size), with the right sign in 40 of the 53 changes of 10 kJ/mol or more.", "On 29, the kelvins at which a measured pressure is reached were off by 8%, 12%, 8% and 12%, in that order of methods, and the pressures by a mean 1.0, 1.6, 1.0 and 1.7 powers of ten. For the 16 metal-organics, hypothetical packings included, log10 of the calculated pressure over the measured one averaged +1.2, +1.9, +0.1 and +2.4, and 9 M(acac)3's entropies of sublimation were 12 to 20% too high, which r²SCAN+rVV10's high enthalpies offset.", "Hypothetical packings were off by 24% in 25 enthalpies and 15% in 6 temperatures, in rev-vdW-DF2. The worst temperature, ZrBr4's, was off by -44%.", "A second DFT program, our DFT code, repeated 44 early crystals' static energies on the same structures. It differed by a mean 1.5% in r²SCAN+rVV10, but was always lower in rev-vdW-DF2: by 4 to 7% for compounds with carbon, and by up to 18% for halides.", "In small crystals, 680 eV (six tested) or finer grids (five) moved the static energies by 0.6% at most. Another 3 Å on the least vacuum and the mesh's least repeat (eleven) moved them by up to 0.3%, or 2% in SbI3. A larger cell for the vibrations moved six crystals' entropies by up to 1.6%, and their lowest optical modes by up to 7%, but in 39 whose first cell had forces of over 0.04 eV/Å it moved the entropy by up to 6%, and in 17 of those a low mode by 10 to 58%. ", "For a random 30 early molecules of over 35 atoms, a longer search of the gas's shapes, from another seed, gained at most 0.6 kJ/mol (0.3% of the static energy). "], "spin": {"net_unpaired_electrons": "1", "about": "The lowest that was found in r²SCAN, for the molecule in its starting shape. It's held in both phases, with the crystal's molecules parallel.", "others_in_kJ_per_mol_above_it": {"3": 103, "5": 404}}, "sublimation": [{"change": "Co(C13H15)2, crystal → Co(C13H15)2, gas", "static_energy_kJ_per_mol": {"rev-vdW-DF2": 140.0, "r²SCAN-D4": 126.3, "r²SCAN+rVV10": 146.7, "PBE0-D4": 120.5, "range": "26.2 kJ/mol, 20% of their mean size"}, "enthalpy_at_298_K_kJ_per_mol_guessed_as_2RT_less": {"rev-vdW-DF2": 135.1, "r²SCAN-D4": 121.3, "r²SCAN+rVV10": 141.7, "PBE0-D4": 115.6, "range": "26.1 kJ/mol, 20% of their mean size"}}], "parts_of_the_first_static_energy_kJ_per_mol": {"parting_the_rigid_molecules_in_rev-vdW-DF2": 142.3, "their_relaxing_in_the_gas_in_rev-vdW-DF2": -2.2, "the_D4_term_of_r²SCAN-D4": 88.5, "the_D4_term_of_PBE0-D4": 139.8}, "in_rev-vdW-DF2": {"mean_bonds_Å": {"measured": {"Co–C": 2.14}, "relaxed_crystal": {"Co–C": 2.112}, "gas": {"Co–C": 2.109}}, "crystal": {"density_g_per_cm3": 1.339, "short_contacts_between_molecules_Å": {"C···H": 2.68, "H···H": 2.18, "C···C": 3.59}, "space_group": "P2_1/c", "hall_symbol": "-P 2ybc", "cell_Å_and_degrees": [9.87, 10.55, 11.111, 90.0, 120.607, 90.0], "fractional_sites": "Co 0.0000 0.0000 0.0000; C 0.7682 0.3092 0.0167; C 0.8481 0.3624 0.9533; C 0.8264 0.2025 0.1010; C 0.9867 0.3100 0.9725; C 0.2629 0.1609 0.9113; C 0.3955 0.2818 0.1366; C 0.4494 0.0511 0.1346; C 0.3212 0.1532 0.0686; C 0.0558 0.0365 0.2010; C 0.1954 0.0297 0.1933; C 0.9672 0.1467 0.1221; C 0.0494 0.2008 0.0572; C 0.1895 0.1239 0.0975; H 0.6605 0.3545 0.0010; H 0.8014 0.4480 0.8897; H 0.7672 0.1640 0.1534; H 0.0470 0.3541 0.9238; H 0.2300 0.0665 0.8626; H 0.3579 0.1978 0.8964; H 0.1605 0.2237 0.8547; H 0.3103 0.3601 0.0907; H 0.4951 0.3025 0.1208; H 0.4412 0.2798 0.2499; H 0.5042 0.0496 0.2492; H 0.5424 0.0707 0.1102; H 0.4011 0.9562 0.0939; H 0.0277 0.9742 0.2634; H 0.2868 0.9582 0.2451"}, "gas": {"Co(C13H15)2": {"search": "The learned potential OrbMol-v2 relaxed 24 shaken starts, with any groups turned, and no other isomer tried. DFT relaxed the shape that it has in the crystal's start, and the potential's lowest. They ended within 0.3 kJ/mol. One ring was then turned halfway to its next atom and it was relaxed again, which gained under 0.3 kJ/mol, if anything.", "ligand_atoms_at_bonding_distance": "Co has 10 C", "dipole_D": 0.0, "structure_Å": "Co 0.000 0.000 0.000; C 1.601 2.201 2.979; C -1.601 -2.201 -2.979; C 0.245 2.588 3.074; C -0.245 -2.588 -3.074; C 2.124 1.733 1.783; C -2.124 -1.732 -1.783; C -0.605 2.523 1.980; C 0.605 -2.523 -1.980; C -3.235 1.752 -0.199; C -2.095 3.890 -0.884; C -2.326 1.999 -2.504; C 3.235 -1.752 0.199; C 2.095 -3.890 0.884; C 2.326 -1.999 2.504; C -2.085 2.352 -1.028; C 2.085 -2.352 1.028; C 1.513 1.184 -0.698; C -1.513 -1.184 0.698; C 0.325 1.407 -1.451; C -0.325 -1.407 1.451; C 1.282 1.653 0.653; C -1.282 -1.653 -0.653; C -0.107 2.058 0.740; C 0.107 -2.058 -0.740; C -0.718 1.859 -0.577; C 0.718 -1.859 0.577; H 2.244 2.283 3.857; H -2.244 -2.283 -3.857; H -0.135 2.962 4.027; H 0.135 -2.962 -4.027; H 3.175 1.442 1.708; H -3.175 -1.442 -1.708; H -1.643 2.845 2.083; H 1.643 -2.845 -2.083; H -3.338 0.678 -0.405; H -4.183 2.245 -0.468; H -3.082 1.877 0.883; H -1.980 4.203 0.165; H -3.047 4.299 -1.262; H -1.273 4.339 -1.462; H -1.607 2.510 -3.163; H -3.337 2.321 -2.801; H -2.247 0.915 -2.676; H 3.338 -0.678 0.405; H 4.183 -2.245 0.468; H 3.082 -1.877 -0.883; H 1.980 -4.203 -0.165; H 3.047 -4.299 1.262; H 1.273 -4.339 1.462; H 1.607 -2.510 3.163; H 3.337 -2.321 2.801; H 2.247 -0.915 2.676; H 2.457 0.819 -1.095; H -2.457 -0.819 1.095; H 0.209 1.189 -2.511; H -0.209 -1.189 2.511"}}}, "run_times": ["r²SCAN single point on a molecule, to choose its spin, in VASP, 3 runs (57 atoms): 120 to 196 s each on 16 vCPUs (AMD EPYC, Intel Xeon).", "rev-vdW-DF2 relaxation of a crystal and its cell in VASP (114 atoms): 1,397 s on 16 vCPUs (AMD EPYC).", "single points on a crystal, up to r²SCAN+rVV10, in VASP (114 atoms): 1,880 s on 16 vCPUs (Intel Xeon).", "single points on a crystal, up to PBE0, in VASP (114 atoms): 6,429 s on 32 vCPUs (AMD EPYC).", "rev-vdW-DF2 single point on a molecule in its crystal's shape, in VASP (57 atoms): 1,376 s on 16 vCPUs (AMD EPYC).", "a search of a molecule's shapes, with the learned potential OrbMol-v2 (57 atoms): 289 s on 8 vCPUs (AMD EPYC).", "rev-vdW-DF2 relaxation of a molecule in VASP, 3 runs (57 atoms): 1,240 to 3,954 s each on 16 vCPUs (AMD EPYC, Intel Xeon).", "single points on a molecule, up to r²SCAN+rVV10, in VASP (57 atoms): 1,957 s on 16 vCPUs (AMD EPYC).", "single points on a molecule, up to PBE0, in VASP (57 atoms): 1,707 s on 16 vCPUs (AMD EPYC)."]}